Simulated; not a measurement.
{"formula": "C26H34I2N6Ni", "space_group": "P-1", "property": "refractive index and optical absorption", "method": {"name": "r²SCAN+rVV10 by independent particles, moved to HSE06's gap, without excitons, local fields, phonons or spin–orbit coupling", "program": "dft", "known_error": "In our tests on three crystals of molecules or rare-gas atoms the refractive index was 6 to 9% too high, partly because their relaxed cells are denser than the measured ones."}, "notes": ["If p, d or f levels of I form a band edge, spin–orbit coupling mixes them, which can brighten a weak or forbidden transition, though not one that parity forbids, and can shrink the spread between polarisations.", "The onsets rest on HSE06's gap, which is too narrow in such crystals, and leave out excitons, which lower a real edge and so take back much of that error, or reverse it. In our two tests, that gap lay 0.3 and 0.4 eV above the measured edge of absorption.", "Coordinates of k are in the reciprocal axes of the conventional cell.", "The remaining notes are on the crystal's structure and ground state.", "In a crystal of molecules, the gap in r²SCAN+rVV10 was typically 35 to 45% narrower than by G₀W₀ in our tests."], "caution": "Some of these results are doubtful; see the notes after them.", "structure": {"cell": {"a": 8.664, "b": 9.575, "c": 9.348, "alpha": 77.95, "beta": 89.49, "gamma": 64.9}, "sites": [["N", "2i", 0.2609, 0.7069, 0.1659], ["N", "2i", 0.3036, 0.5241, 0.0613], ["N", "2i", 0.3541, 0.5526, 0.1797], ["H", "2i", 0.0667, 0.09, 0.4999], ["H", "2i", 0.0614, 0.5429, 0.3239], ["H", "2i", 0.0877, 0.4357, 0.9049], ["H", "2i", 0.0879, 0.8884, 0.7333], ["H", "2i", 0.1418, 0.3044, 0.5285], ["H", "2i", 0.1748, 0.8945, 0.2641], ["H", "2i", 0.2672, 0.7057, 0.3871], ["H", "2i", 0.3065, 0.2995, 0.0926], ["H", "2i", 0.3514, 0.7671, 0.5824], ["H", "2i", 0.3585, 0.9902, 0.3857], ["H", "2i", 0.3858, 0.3626, 0.9276], ["H", "2i", 0.4187, 0.1104, 0.605], ["H", "2i", 0.4258, 0.3389, 0.4173], ["H", "2i", 0.4612, 0.8535, 0.1808], ["H", "2i", 0.4432, 0.3313, 0.6913], ["H", "2i", 0.4883, 0.8392, 0.6436], ["H", "2i", 0.5099, 0.3029, 0.0994], ["Ni", "1a", 0, 0, 0], ["C", "2i", 0.0321, 0.1935, 0.4103], ["C", "2i", 0.0297, 0.4475, 0.3127], ["C", "2i", 0.0561, 0.5402, 0.8175], ["C", "2i", 0.0529, 0.7954, 0.7197], ["C", "2i", 0.0745, 0.3145, 0.4269], ["C", "2i", 0.098, 0.6619, 0.8356], ["C", "2i", 0.1516, 0.7823, 0.0418], ["C", "2i", 0.1812, 0.6577, 0.9724], ["C", "2i", 0.2816, 0.7768, 0.2847], ["C", "2i", 0.3814, 0.3616, 0.0439], ["C", "2i", 0.4513, 0.7881, 0.2886], ["C", "2i", 0.465, 0.8716, 0.4067], ["C", "2i", 0.4696, 0.7801, 0.5619], ["I", "2i", 0.2263, 0.0708, 0.8847]], "relaxed_in": "r²SCAN+rVV10", "starting_structure": "a measured one from the Crystallography Open Database"}, "values": {"refractive_index_at_long_wavelengths": 1.76, "electronic_permittivity": 3.1, "refractive_index_at_589_nm": 1.8, "refractive_index_at_589_nm_by_polarisation": {"at 42° from a": 1.68, "at 21° from b": 1.83, "at 34° from c": 1.89}, "birefringence_at_long_wavelengths": 0.184, "birefringence_at_589_nm": 0.205, "abbe_number": 25, "onset_of_direct_absorption_at_1_per_μm_eV": 3.66, "onset_above_band_gap_eV": 0.1, "onset_of_direct_absorption_at_10_per_μm_eV": 4.83, "direct_absorption_at_589_nm_per_μm": 0, "efficiency_of_an_ideal_solar_cell_0.5_μm_thick_by_direct_absorption_percent": 0.3}, "ground_state": {"method": "r²SCAN+rVV10", "program": "dft", "energy_above_hull_meV_per_atom": 194, "magnetic_order": "none"}, "notes_on_the_results": {"notes": ["Every transition is moved up by 1.54 eV, which makes the least direct gap 3.64 eV, as in HSE06. The band gap in HSE06 is 3.56 eV, and without phonons nothing is absorbed between the two.", "The transition across r²SCAN+rVV10's least direct gap, at a point near k = (0.06, −0.19, 0.08), is forbidden or nearly so: its Kane energy 2|p|²/m is under 0.01 eV. The first transition at that point whose mean Kane energy is 1 eV or more lies 1.37 eV higher.", "Some polarisation reaches 1 per μm at 3.64 eV, but from 3.81 to 4.35 eV none does, and only at 4.46 eV do they all. The first polarisation lies at 10° from a and the last at 45° from a, 50° apart. In between, the strongest absorption falls back to 0.00 per μm, at 4.09 eV.", "Up to 11 eV, the mean ε₂, smoothed by 0.1 eV, has peaks of 3.0 at 5.1 eV, 3.3 at 6.0 eV, 5.3 at 6.9 eV and 2.0 at 8.0 eV.", "Spin–orbit coupling, which is left out, narrows the least direct gap by 0.15 eV, and may move the onsets by as much.", "A weaker band lies below the main absorption, and the onset at 1 per μm may be either's."]}, "run_times": {"this_property": ["HSE06 single point with band energies (69 atoms, 18 k-points, bands at 7 k-points): 30 s on 32 vCPUs (AMD EPYC).", "r²SCAN+rVV10 single point with independent-particle optics (69 atoms, 36 k-points, 281 bands, k·p interpolation between the k-points): 58 s on 16 vCPUs (Intel Xeon).", "r²SCAN+rVV10 single point with independent-particle optics (69 atoms, 36 k-points, 1 k-point for the optics, 94 empty bands): 79 s on 16 vCPUs (Intel Xeon).", "Together these used 53 vCPU-minutes."]}}